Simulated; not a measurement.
{"formula": "Sr2SnGeSe4", "space_group": "P2/m", "property": "relaxed structure and formation energy", "method": {"name": "r²SCAN+rVV10", "program": "dft"}, "notes": ["A learned potential took the relaxation's first steps, and DFT finished it. No distortion of lower symmetry was looked for, except any that an order of spins or orbitals brings, so the crystal may be unstable against one.", "The values with spin–orbit coupling rest on a further run, with no atom moved. All the others leave it out.", "The hull is built from a list of measured and predicted phases of these elements, in the same method. Most of those were relaxed by a learned potential and then loosely by DFT, which in a few left the potential's cell as it was.", "A label such as Sr1 counts that element's sites, in the structure's order.", "Our list of phases has no other structure of this formula, so none was compared.", "The gap in r²SCAN+rVV10 is typically 20 to 30% too narrow, by our tests."], "values": {"formation_energy_eV_per_atom": -1.259, "energy_above_hull_meV_per_atom": 126, "cohesive_energy_eV_per_atom": 4.04, "band_gap_eV": 1.23, "gap_is_direct": true, "least_direct_gap_eV": 1.23, "density_g_per_cm3": 5.1, "volume_Å3_per_atom": 27.79, "magnetic_order": "none", "formation_energy_with_spin_orbit_eV_per_atom": -1.254, "band_gap_with_spin_orbit_eV": 1.2, "least_direct_gap_with_spin_orbit_eV": 1.2, "dimensions_of_bonding": 3, "is_polar": false, "nearest_neighbours_Å": {"Ge–Se": 2.94, "Sn–Se": 3.01, "Sr–Se": 3.05}, "neighbours": {"Sr1": "6 Se at 3.12 Å [SrSe₆ octahedron, angles 86 to 94°]", "Sr2": "6 Se at 3.05 Å [SrSe₆ octahedron, angles 86 to 94°]", "Sn": "6 Se at 3.01 Å [SnSe₆ octahedron, angles 87 to 93°]", "Ge": "6 Se at 2.94 Å [GeSe₆ octahedron, angles 87 to 93°]", "Se1": "1 Ge at 2.94 Å, 2 Sn at 3.01 Å and 3 Sr (2 at 3.05 and 1 at 3.12 Å)", "Se2": "2 Ge at 2.94 Å, 1 Sn at 3.01 Å and 3 Sr (1 at 3.05 and 2 at 3.12 Å)"}, "lowest_mixture_of_other_formulas": [{"formula": "Sr2Ge2Se5", "space_group": "P2_1/c", "share_of_atoms": 0.375, "formation_energy_eV_per_atom": -1.252, "structure_is_from": "the Materials Project"}, {"formula": "SrSe", "space_group": "Fm-3m", "share_of_atoms": 0.333, "formation_energy_eV_per_atom": -2.388, "structure_is_from": "the Materials Project"}, {"formula": "SnSe", "space_group": "Pnma", "share_of_atoms": 0.25, "formation_energy_eV_per_atom": -0.478, "structure_is_from": "the Materials Project"}, {"formula": "Ge", "share_of_atoms": 0.042}], "energy_above_that_mixture_meV_per_atom": 126}, "structure": {"cell": {"a": 7.417, "b": 4.279, "c": 7.427, "beta": 109.4}, "sites": [["Sr", "1a", 0, 0, 0], ["Sr", "1e", 0.5, 0.5, 0], ["Sn", "1f", 0, 0.5, 0.5], ["Ge", "1g", 0.5, 0, 0.5], ["Se", "2m", 0.2542, 0, 0.7387], ["Se", "2n", 0.2633, 0.5, 0.267]], "relaxed_in": "r²SCAN+rVV10", "before_relaxation": {"source": "a calculated one from the Alexandria database", "space_group": "P2/m", "cell": {"a": 7.5, "b": 4.321, "c": 7.501, "beta": 109.41}, "sites": [["Sr", "1a", 0, 0, 0], ["Sr", "1e", 0.5, 0.5, 0], ["Sn", "1f", 0, 0.5, 0.5], ["Ge", "1g", 0.5, 0, 0.5], ["Se", "2m", 0.2547, 0, 0.7395], ["Se", "2n", 0.2634, 0.5, 0.2669]]}}, "notes_on_the_results": {"notes": ["Through its 6 Se, Sr1 shares edges with 6 Sr, 4 Sn and 2 Ge, and corners with 6 Ge. Through its 6 Se, Sr2 shares edges with 6 Sr, 2 Sn and 4 Ge, and corners with 6 Sn. Through its 6 Se, Sn shares edges with 6 Sr, 2 Sn and 4 Ge, and corners with 6 Sr. Through its 6 Se, Ge shares edges with 6 Sr, 4 Sn and 2 Ge, and corners with 6 Sr.", "The formation energy is relative to fcc Sr (ferromagnetic in r²SCAN+rVV10, unlike the real metal; the moments lower that metal by about 8 meV per Sr atom), grey Sn, diamond Ge and trigonal Se.", "No moments survive from a start with parallel spins.", "The band gap is direct, at the zone-boundary point k = (0, 0, 0.5). Here k is in the reciprocal axes of the conventional cell."], "on_the_method": {"known_error": "On compounds with a large volume per atom in our tests, it missed measured formation enthalpies by 0.06 eV per atom and volumes by 1.7% on average. Its competing phases and elements may have used any of our builds. Put on one zero, their energies agreed within 0.13 meV per atom in nine of ten, but about one magnetic run in fifty ended in another state."}}, "run_times": {"relaxation_and_ground_state": ["The learned potential PET-MAD, first guess at the structure, which DFT may not use (8 atoms): 14 s on 4 vCPUs (AMD EPYC).", "r²SCAN+rVV10 single point, 2 runs (8 atoms): 7 s (32 k-points) and 14 s (48 k-points, spin-polarised) on 4 vCPUs (AMD EPYC).", "r²SCAN+rVV10 relaxation (8 atoms, 48 k-points, 6 steps): 18 s on 4 vCPUs (AMD EPYC).", "r²SCAN+rVV10 relaxation (8 atoms, 168 k-points, 4 steps): 12 s on 16 vCPUs (AMD EPYC).", "r²SCAN+rVV10 single point with band energies (8 atoms, 48 k-points, bands at 110 k-points): 10 s on 16 vCPUs (AMD EPYC).", "r²SCAN+rVV10 single point with band energies (8 atoms, 48 k-points, bands at 50 k-points): 14 s on 4 vCPUs (AMD EPYC).", "r²SCAN+rVV10+SOC single point with band energies (8 atoms, 32 k-points, bands at 11 k-points): 10 s on 16 vCPUs (AMD EPYC).", "Together these used 13 vCPU-minutes."]}}